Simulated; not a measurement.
{"formula": "MgPtO2", "space_group": "Cmmm", "property": "electric field gradients and quadrupole couplings", "method": {"name": "r²SCAN", "program": "dft", "known_error": "In our tests on 74 crystals, none a known magnet or with a U, 83 quadrupole couplings lay typically 10% from the measured ones, but small ones can be far off, and in four salts with nearly degenerate d orbitals Fe's Mössbauer splittings were mostly 1.6 to 3 times too large."}, "notes": ["The gradients are for atoms at rest. Vzz is the tensor's principal value of largest size. A coupling is the size of eQVzz/h, for the isotope's tabulated quadrupole moment Q (Stone, IAEA, INDC(NDS)-0833, 2021). A site's number counts its element's sites in the structure's order.", "Spin–orbit coupling is left out, which can move the gradients at and beside Pt. In our tests it moved some heavy elements' by next to nothing, and Bi's in Bi₂Se₃ by over half.", "The gradients are those of the magnetic state, whose order, uneven filling of the orbitals or slight distortion can give a site a gradient or an asymmetry that the structure's symmetry forbids. Where it makes a site's atoms differ, the largest is given. An NQR line leaves out the hyperfine field of that order, which would split it.", "The remaining notes are on the crystal's structure and ground state.", "Without a U, r²SCAN can turn an insulating oxide or halide with moments into a metal.", "r²SCAN can give a metal moments that are too large, or that the real one lacks, and can choose the wrong order."], "caution": "Some of these results are doubtful; see the notes after them.", "structure": {"cell": {"a": 5.37, "b": 11.273, "c": 2.966}, "sites": [["Mg", "4e", 0.25, 0.25, 0], ["Pt", "2c", 0.5, 0, 0.5], ["Pt", "2d", 0, 0, 0.5], ["O", "4i", 0, 0.1176, 0], ["O", "4j", 0, 0.3186, 0.5]], "relaxed_in": "r²SCAN", "starting_structure": "a calculated one from the Alexandria database"}, "values": {"sites": {"Mg": {"Vzz_1e21_V_per_m2": -1.49, "asymmetry": 0.02, "Vzz_axis": "towards a neighbouring O", "isotope": "25Mg", "quadrupole_coupling_size_MHz": 7.18, "highest_NQR_line_MHz": 2.15}, "Pt1": {"Vzz_1e21_V_per_m2": null}, "Pt2": {"Vzz_1e21_V_per_m2": null}, "O1": {"Vzz_1e21_V_per_m2": -10.2, "asymmetry": 0.4, "isotope": "17O", "quadrupole_coupling_size_MHz": 6.29, "highest_NQR_line_MHz": 1.83}, "O2": {"Vzz_1e21_V_per_m2": 8.1, "asymmetry": 0.03, "isotope": "17O", "quadrupole_coupling_size_MHz": 5.01, "highest_NQR_line_MHz": 1.5}}}, "ground_state": {"method": "r²SCAN", "program": "dft", "energy_above_hull_meV_per_atom": 89, "magnetic_order": "ferromagnetic", "kind_of_order_is_decided_in_this_method": false}, "notes_on_the_results": {"notes": ["In 10²¹ V/m², Vzz comes out as −23.2 (asymmetry 0.42) at Pt1 and +20.6 (asymmetry 0.77) at Pt2. That isn't given as a value, since it's what is left of large parts that cancel, on which our codes have disagreed.", "Among the atoms of Mg, Vzz lies along 2 different directions.", "At O1 and O2, a coarser mesh of k-points may change the gradient by up to a quarter, or by 0.04 × 10²¹ V/m² where it is small.", "The remaining notes are on the crystal's structure and ground state.", "The moments vanish in a run with spin–orbit coupling, so the magnetic order that is given may exist only without it."]}, "run_times": {"this_property": ["r²SCAN single point with electric field gradients, 2 runs (8 atoms, spin-polarised): 35 s (2,048 k-points) and 61 s (4,320 k-points) on 16 vCPUs (AMD EPYC)."]}}